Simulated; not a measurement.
{"material": "amorphous As₃₀Ge₂₆Te₄₄", "family": "selector and phase-change alloys", "design": {"base": "Te", "second": "Ge", "second_percent": 26, "third": "As", "third_percent": 30, "fourth": null, "fourth_percent": 0}, "nominal_atomic_percent": {"As": 30.0, "Ge": 26.0, "Te": 44.0}, "method": "One cell of this glass, which learned potentials quenched from the melt and DFT then relaxed. One cell's values scatter about the glass's. The melts were cooled under a load, which was chosen to bring six trial glasses near their measured densities. So fast a quench leaves more disorder than a real glass has, and the composition may really crystallise or unmix. VASP then calculated the cells in r²SCAN+rVV10 at one k-point, without spin. A cell counts as relaxed if no force is over 0.15 eV/Å. A learned potential proposes how the ions follow a strain or a field, and directions in which it slides are pinned. That can leave one cell's modulus a fifth too high. The moduli are Voigt's averages, an upper bound. Neighbours are counted within 0.4 Å of the sum of their covalent radii but not across four-membered rings, and their means are over the atoms. The mean bond length averages each kind of bond's median. The formation energy is from the elements' crystals and molecules, whose runs had their own cutoff and k-meshes, with no correction. The electrons' responses are plain r²SCAN's. The spectrum is of independent electrons on a finer mesh, with the empty bands raised by HSE06's shift. Tauc's line is fitted where α is 100,000 to 400,000 per cm. The index is at 1550 nm, from that spectrum alone. The index leaves out the defects' absorption, below the Tauc gap or under 0.25 eV in r²SCAN. A nearly gapless cell's index can be a fifth from the others'.", "check_against_measurements": {"summary": "Against measurements on chalcogenide films and glasses, this method's mean error, and its root-mean-square error in a change, were: density 3% low and 4% (32 cases, and 1 with no value); Young's modulus 14% low and 20% (32 cases); index 7% high and 11% (18 cases); dielectric constant κ 4% high and 24% (8 cases, and 2 with no value); Tauc gap 22% low and 29% (27 cases). Over amorphous materials of all sorts, they were 1% high and 2% for 50 bond lengths, and 1% high and 13% for 53 coordination numbers. Between like materials the Tauc gap did no better than predicting no change. There were too few cases to judge dielectric constant κ. No formation energy or thermal conductivity was compared.", "properties": {"density": {"bar": "met", "least_change_taken_as_resolved": "10%"}, "Young's modulus": {"bar": "missed, with an error in a change of 20%, against a bar of 13% and 44% for predicting no change", "least_change_taken_as_resolved": "22%"}, "refractive index": {"bar": "missed, with an error in a change of 11%, against a bar of 3.5% and 22% for predicting no change", "least_change_taken_as_resolved": "13%"}, "mean bond length": {"bar": "missed, with an error in a change of 2.7% among films, against a bar of 2% and 22% for predicting no change", "least_change_taken_as_resolved": "4%"}, "mean coordination number": {"bar": "missed, with an error in a change of 13% (15% among films), against a bar of 10% and 69% for predicting no change", "least_change_taken_as_resolved": "17%"}}, "failed": {"Tauc gap, between like materials": "an error in a change of 29%, against a bar of 9% and 24% for predicting no change"}}, "atoms_in_the_cell": {"As": 30, "Ge": 26, "Te": 44}, "density_g_per_cm3": 5.229, "youngs_modulus_gpa": 24.435, "mean_coordination": 2.8, "mean_bond_length_angstrom": 2.609, "formation_energy_ev_per_atom": 0.084, "static_dielectric_constant": 21.512, "refractive_index": 4.282, "tauc_gap_ev": 0.666, "bulk_modulus_gpa": 19.696, "shear_modulus_gpa": 9.447, "electronic_dielectric_constant": 14.829, "hse06_gap_between_levels_at_gamma_ev": 0.843, "failures": [], "structure_from_the_learned_potential": {"cubic_cell_side_angstrom": 14.624, "positions_angstrom": {"As": [[12.175, 4.631, 11.769], [13.863, 14.552, 3.423], [9.916, 4.453, 12.758], [13.722, 1.941, 9.937], [6.758, 3.029, 2.028], [6.571, 14.264, 3.28], [1.297, 2.589, 4.475], [1.593, 1.913, 6.836], [0.921, 0.214, 13.79], [8.527, 7.98, 13.975], [8.929, 13.567, 3.74], [4.483, 3.09, 3.064], [13.473, 2.35, 3.937], [0.033, 13.413, 12.001], [14.088, 6.605, 9.461], [13.622, 6.817, 4.184], [1.535, 8.049, 2.678], [12.205, 13.868, 12.009], [6.497, 10.907, 0.574], [1.489, 14.101, 6.221], [8.523, 9.613, 1.241], [9.79, 1.986, 12.862], [10.959, 7.524, 14.117], [12.353, 7.046, 11.217], [12.883, 9.158, 4.669], [1.698, 0.198, 3.854], [6.637, 0.751, 1.022], [12.167, 1.784, 6.009], [12.061, 1.209, 13.545], [11.931, 0.216, 9.759]], "Ge": [[9.794, 6.87, 3.782], [4.357, 13.4, 9.531], [1.364, 8.32, 9.078], [6.067, 11.861, 2.871], [13.943, 2.547, 7.543], [10.014, 11.147, 0.041], [1.473, 8.89, 6.636], [13.763, 10.085, 0.525], [8.182, 6.013, 0.783], [9.754, 9.892, 10.576], [6.296, 5.179, 9.474], [7.839, 1.695, 9.477], [0.452, 2.589, 13.069], [7.277, 1.976, 5.427], [5.912, 8.992, 9.888], [3.725, 9.152, 2.872], [5.754, 9.478, 6.436], [13.695, 5.094, 7.513], [3.217, 14.567, 12.97], [1.814, 5.043, 0.556], [8.07, 12.129, 7.746], [2.88, 6.592, 10.052], [10.115, 1.747, 10.448], [2.531, 9.951, 12.605], [10.847, 14.378, 0.534], [12.017, 5.921, 5.838]], "Te": [[11.425, 10.0, 12.742], [7.311, 7.934, 7.949], [0.978, 5.242, 11.264], [4.026, 0.493, 0.778], [3.653, 1.424, 10.673], [7.354, 10.539, 11.438], [10.054, 7.361, 9.917], [3.553, 11.664, 3.408], [3.887, 5.045, 8.238], [4.437, 7.759, 4.998], [0.563, 10.161, 10.68], [12.898, 13.887, 5.81], [2.974, 3.834, 13.21], [1.221, 7.589, 0.074], [4.183, 13.667, 6.482], [6.422, 4.414, 14.446], [10.541, 11.614, 8.827], [6.226, 2.835, 11.204], [8.797, 13.288, 13.896], [10.517, 4.699, 0.685], [10.98, 4.024, 9.464], [5.513, 4.228, 5.187], [7.116, 13.807, 9.785], [4.283, 10.532, 8.466], [3.548, 5.457, 2.446], [4.993, 7.123, 11.542], [10.508, 4.413, 4.325], [11.96, 12.146, 1.52], [13.626, 9.787, 7.069], [0.948, 6.23, 5.939], [9.004, 14.272, 6.31], [11.455, 8.175, 2.057], [0.157, 10.305, 3.108], [5.001, 1.682, 6.823], [1.351, 11.392, 14.543], [8.137, 3.459, 7.564], [4.972, 8.792, 0.606], [7.317, 6.811, 3.107], [10.253, 7.866, 6.151], [10.112, 1.085, 2.66], [14.38, 3.533, 0.897], [7.46, 10.704, 4.818], [4.191, 12.237, 12.233], [0.875, 14.614, 9.759]]}}, "structure_relaxed_by_dft": {"cubic_cell_side_angstrom": 14.575, "positions_angstrom": {"As": [[12.034, 4.43, 11.553], [13.813, 0.059, 3.318], [9.808, 4.285, 12.609], [13.603, 1.857, 9.966], [6.769, 3.119, 2.097], [6.69, 14.214, 3.237], [1.272, 2.655, 4.492], [1.487, 2.113, 6.889], [0.94, 0.326, 13.763], [8.604, 7.905, 13.787], [9.066, 13.577, 3.698], [4.435, 3.214, 3.062], [13.351, 2.454, 3.951], [0.161, 13.355, 12.014], [13.865, 6.827, 9.407], [13.686, 6.681, 4.237], [1.599, 8.033, 2.751], [12.218, 13.716, 11.971], [6.539, 10.883, 0.448], [1.286, 14.216, 6.366], [8.537, 9.545, 1.089], [9.755, 1.815, 12.732], [11.016, 7.335, 14.153], [12.162, 6.866, 11.182], [12.905, 9.041, 4.686], [1.665, 0.244, 3.948], [6.731, 0.835, 1.027], [12.01, 1.786, 5.969], [12.059, 1.168, 13.395], [11.893, 0.072, 9.696]], "Ge": [[9.726, 6.847, 3.802], [4.154, 13.278, 9.657], [1.984, 8.731, 9.061], [6.309, 11.795, 2.777], [13.747, 2.553, 7.589], [10.018, 11.093, 14.469], [1.484, 8.775, 6.566], [13.73, 10.04, 0.55], [8.115, 6.033, 0.739], [9.783, 9.867, 10.536], [6.31, 5.003, 9.55], [7.659, 1.501, 9.362], [0.407, 2.7, 12.998], [7.095, 1.919, 5.324], [5.955, 8.853, 9.984], [3.834, 9.125, 2.909], [5.931, 10.04, 6.288], [13.471, 5.076, 7.68], [3.275, 0.023, 13.032], [1.866, 5.062, 0.498], [8.006, 11.925, 7.411], [2.945, 6.616, 10.007], [9.985, 1.552, 10.284], [2.555, 9.956, 12.658], [10.841, 14.356, 0.493], [11.955, 5.872, 5.863]], "Te": [[11.532, 9.953, 12.631], [7.225, 8.057, 7.872], [0.862, 5.415, 11.062], [4.103, 0.751, 0.822], [3.625, 1.466, 10.66], [7.37, 10.525, 11.409], [9.908, 7.331, 9.837], [3.82, 11.641, 3.444], [3.91, 4.878, 8.352], [4.712, 7.903, 5.068], [0.491, 9.919, 10.838], [12.622, 13.843, 5.577], [2.943, 3.933, 13.018], [1.22, 7.638, 0.146], [3.806, 13.356, 6.804], [6.374, 4.374, 14.414], [10.427, 11.564, 8.686], [6.204, 2.622, 11.3], [8.791, 13.261, 13.731], [10.461, 4.682, 0.57], [10.62, 3.937, 9.331], [5.395, 4.256, 5.272], [6.946, 13.542, 9.589], [4.105, 10.327, 8.895], [3.656, 5.579, 2.304], [5.025, 6.99, 11.618], [10.301, 4.373, 4.493], [11.84, 12.113, 1.513], [13.605, 9.632, 7.103], [0.939, 6.046, 6.093], [8.869, 14.259, 6.273], [11.463, 8.104, 2.108], [0.173, 10.26, 3.132], [4.674, 1.598, 6.349], [1.351, 11.398, 0.008], [7.905, 3.4, 7.535], [4.976, 8.776, 0.56], [7.253, 6.857, 3.077], [10.228, 7.845, 6.165], [10.148, 1.231, 2.526], [14.44, 3.537, 1.007], [8.035, 10.591, 4.408], [4.233, 12.241, 12.532], [0.864, 14.536, 9.731]]}}, "run_times": ["melt and quench on a learned NEP in LAMMPS, and an anneal on PET-MAD-S 1.6, 6 runs (100 atoms): 791 to 819 s each on 4 vCPUs (AMD EPYC).", "r²SCAN+rVV10 relaxation in VASP, 6 runs (100 atoms): 407 to 1,537 s each on 16 vCPUs (AMD EPYC, Intel Xeon).", "r²SCAN response to a field in VASP, 4 runs (100 atoms): 1,193 to 4,448 s each on 16 vCPUs (AMD EPYC, Intel Xeon).", "r²SCAN+rVV10 force constants in VASP, 4 runs (100 atoms): 478 to 1,143 s each on 16 vCPUs (AMD EPYC, Intel Xeon).", "r²SCAN+rVV10 elastic constants in VASP, 6 runs (100 atoms): 474 to 975 s each on 16 vCPUs (AMD EPYC, Intel Xeon).", "HSE06 levels in VASP, 4 runs (100 atoms): 143 to 263 s each on 16 vCPUs (AMD EPYC, Intel Xeon).", "r²SCAN optical spectrum in VASP, 4 runs (100 atoms): 509 to 665 s each on 16 vCPUs (AMD EPYC)."]}